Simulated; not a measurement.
{"formula": "Pd8AgSe2", "space_group": "Cm", "property": "plasma frequency and Fermi velocity", "method": {"name": "r²SCAN", "program": "The DFT code and BoltzTraP2 26.3.1", "known_error": "In our tests on 28 metals, its plasma frequencies missed the measured ones by 13% in the median and were mostly too high, most of all in the magnets Fe and FeSn, at 1.7 and 2.6 times the measured."}, "notes": ["BoltzTraP2 interpolated the bands from 913 irreducible k-points. The sums over the Fermi surface are at 300 K, without spin–orbit coupling. The plasma frequency is Drude's, unscreened. All electrons are taken to have one mean free path λ, which isn't calculated. Correlations that make electrons heavier are left out."], "structure": {"cell": {"a": 6.851, "b": 12.561, "c": 4.885, "beta": 122.59}, "sites": [["Pd", "2a", 0, 0, 0], ["Pd", "2a", 0.2224, 0, 0.6901], ["Pd", "4b", 0.1036, 0.3846, 0.7403], ["Pd", "4b", 0.3928, 0.1986, 0.0622], ["Pd", "4b", 0.4224, 0.3251, 0.5763], ["Ag", "2a", 0.6527, 0, 0.2769], ["Se", "4b", 0.1873, 0.1588, 0.3554]], "relaxed_in": "r²SCAN", "starting_structure": "a calculated one from the Alexandria database"}, "values": {"plasma_frequency_eV": 2.87, "rms_fermi_velocity_1e5_m_per_s": 3.13, "resistivity_times_mean_free_path_1e-16_ohm_m2": 19.8, "lowest_plasma_frequency_eV": 2.69, "highest_plasma_frequency_eV": 3.04, "resistivity_times_mean_free_path_along_best_axis_1e-16_ohm_m2": 17.7, "resistivity_times_mean_free_path_along_worst_axis_1e-16_ohm_m2": 21.1}, "ground_state": {"method": "r²SCAN", "program": "dft", "energy_above_hull_meV_per_atom": 51, "magnetic_order": "none"}, "notes_on_the_results": {"notes": ["The plasma frequency is 3.04 eV at 19° from c, 2.87 along b and 2.69 at 19° from the normal to the bc plane, with a root mean square of 2.87. On their own k-mesh, these sums have 0.52 states per eV and atom at the Fermi level.", "The resistivity times λ is 17.7 × 10⁻¹⁶ Ω m² at 18° from c, 20.9 along b and 21.1 at 18° from the normal to the bc plane, with a harmonic mean of 19.8."]}, "run_times": {"this_property": ["r²SCAN single point with band energies, 5 runs (11 atoms, 240 k-points): from 24 s (bands at 320 k-points) to 51 s (bands at 913 k-points) on 16 vCPUs, summing to 2.9 min.", "BoltzTraP2, band interpolation and Boltzmann transport, 3 runs (11 atoms, 6 bands): from 3 s (139 irreducible k-points) to 5 s (913 irreducible k-points) on 4 vCPUs (Intel Xeon), summing to 11 s.", "Together these used 48 vCPU-minutes."]}}